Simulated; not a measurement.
{"formula": "MnFeCo2Ga4", "space_group": "C2/m", "property": "magnetocrystalline anisotropy and orbital moments", "method": {"name": "r²SCAN with spin–orbit coupling, in the projected form, by second variation, summed by tetrahedra, without the spins' canting", "program": "dft", "known_error": "On 20 ferromagnetic metals in our tests, given their measured structures and orders, it had the measured easy direction for 16 and the anisotropy constant within a factor of two for 10, but another order can reverse its sign. r²SCAN has no unique form for spins that can tilt. On 60 random magnets with small cells, in the DFT code but with smearing, older PAW data and coarser k-meshes, the spin–orbit part in its multicollinear form, which we trust less, differed from the projected form's by a median of 21%, and had the other sign for 6."}, "notes": ["These values belong to the calculated collinear order, which may well not be the real one, and another order would have others.", "In the calculated order, spins are parallel out to 2.69 Å, and opposed in all of the Co–Mn pairs at 3.59 Å and in none of the Co–Co pairs at 3.65 Å. The real crystal's pattern can be another.", "The remaining notes are on the crystal's structure and ground state.", "r²SCAN puts the magnetic metals Cr, Fe and Co too low in energy beside many of their compounds, so one that has been made can seem unstable, most of all where that element is among its competing phases.", "r²SCAN can give a metal moments that are too large, or that the real one lacks, and can choose the wrong order."], "structure": {"cell": {"a": 8.17, "b": 3.759, "c": 7.507, "beta": 117.43}, "sites": [["Mn", "2a", 0, 0, 0], ["Fe", "2c", 0, 0, 0.5], ["Co", "4i", 0.4954, 0, 0.2548], ["Ga", "4i", 0.248, 0, 0.3763], ["Ga", "4i", 0.2515, 0, 0.8733]], "relaxed_in": "r²SCAN", "starting_structure": "a calculated one from the Alexandria database"}, "values": {"anisotropy_constant_MJ_per_m3": 0.15, "anisotropy_energy_meV_per_magnetic_atom": 0.024, "easy_axis": "b", "hard_axis": "[1 0 0.52]", "direction_is_clear_of_the_k_point_error": true, "orbital_moments_μB": {"spins along b": {"Mn": 0.02, "Fe": 0.071, "Co": 0.08}, "spins along [−0.02 0 1]": {"Mn": 0.016, "Fe": 0.067, "Co": 0.079}}}, "ground_state": {"method": "r²SCAN", "program": "dft", "energy_above_hull_meV_per_atom": 92, "magnetic_order": "antiferromagnetic"}, "notes_on_the_results": {"notes": ["Spin–orbit coupling is added to the collinear state by second variation. In r²SCAN the spin moments within atomic spheres are Mn ±3.39, Fe ±2.69, Co ±1.39 μB. The magnetic atoms are taken to be those of Mn, Fe and Co.", "The easiest direction is b. Spins along [−0.02 0 1] cost 0.0239 meV per magnetic atom more, and along [1 0 0.52], the hardest, 0.1725. The barrier between the first two is K = 0.149 MJ/m³, to within about 0.012 from the k-points and how they are summed.", "In meV per magnetic atom, the energy along [−0.02 0 1] less that along b is made of +0.0230 from spin–orbit coupling in second variation with smearing, +0.0006 from removing the smearing and +0.0003 from the dipolar fields between the atoms (without a sample's shape). Half the change in each element's spin–orbit energy is Mn +0.0072, Fe +0.0179, Co −0.0092, Ga +0.0066. That splits what two elements cause together equally between them, and would add up to the first part if second order were exact.", "Orbital moments are means over a site's atoms, projected on orthogonalised (Löwdin) atomic orbitals, in second variation, and positive where parallel to the atom's spin.", "The dipolar part is summed over the spin density of the run without spin–orbit coupling. It leaves out each atom's field on itself, taking an atom to be all the points that lie nearest to it.", "In its projected form, r²SCAN sees the spin density only along the direction that is being tested, so a tilt of the spins away from that direction has no exchange field. Symmetry lets the spins cant when they lie along some of these directions. The projected form leaves out the energy of that canting, which can exceed the whole anisotropy, and reverse its sign.", "The finest k-mesh has 1,536 points. The directions' energies are summed on it by tetrahedra, which have no smearing but converge more slowly with the k-mesh. The density, the spin and orbital moments and the elements' shares have a Gaussian smearing of 0.1 eV. The PAW data and the cutoff, of 561 eV, are the defaults of the DFT code.", "The anisotropy is for 0 K, and includes the dipolar energy. We haven't tested the orbital moments against measurements. The anisotropy belongs to the distorted crystal, and can be quite different in space group R-3m, with which the relaxation began.", "The remaining notes are on the crystal's structure and ground state.", "The crystal's relaxation began in space group R-3m with 8 atoms in the primitive cell, and didn't keep that symmetry."]}, "run_times": {"this_property": ["r²SCAN single point (16 atoms, 192 k-points, spin-polarised): 24 s on 8 vCPUs (Intel Xeon).", "NumPy and SciPy, dipolar sum over the spin density: 4 s on 8 vCPUs (Intel Xeon).", "r²SCAN single point with force-theorem magnetic anisotropy, continued from the converged state (16 atoms, 192 k-points, 1,536-point k-mesh for the non-self-consistent bands, spin-polarised): 7.8 min on 8 vCPUs (Intel Xeon).", "Together these used 66 vCPU-minutes."]}}